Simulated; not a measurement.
{"formula": "PdPtSb2", "space_group": "P-3m1", "property": "relaxed structure and formation energy", "method": {"name": "r²SCAN", "program": "our DFT code", "known_error": "On compounds other than oxides and halides in our tests, it missed measured formation enthalpies by 0.06 eV per atom and volumes by 1.6% on average. Its competing phases and elements may have used any of our builds. Put on one zero, their energies agreed within 0.13 meV per atom in nine of ten, but about one magnetic run in fifty ended in another state."}, "notes": ["A learned potential took the relaxation's first steps, and DFT finished it. No distortion of lower symmetry was looked for, except any that an order of spins or orbitals brings, so the crystal may be unstable against one.", "The values with spin–orbit coupling rest on a further run, with no atom moved. All the others leave it out. In our tests on six compounds, our DFT code and VASP differed by 0.01 eV per atom on average in the coupling's effect on the formation energy.", "The hull is built from a list of measured and predicted phases of these elements, in the same method. Most of those were relaxed by a learned potential and then loosely by DFT, which in a few left the potential's cell as it was.", "In our tests the cohesive energies of 22 transition metals missed by 0.4 eV per atom on average, and a compound carries its elements' errors in proportion.", "The states at the Fermi level are averaged over about 0.1 eV.", "The formation energy is relative to fcc Pd (ferromagnetic in r²SCAN, unlike the real metal; the moments lower that metal by about 10 meV per Pd atom), fcc Pt and rhombohedral Sb.", "Our list of phases has no other structure of this formula, so none was compared."], "structure": {"cell": {"a": 4.127, "c": 5.638}, "sites": [["Pd", "1a", 0, 0, 0], ["Pt", "1b", 0, 0, 0.5], ["Sb", "2d", "1/3", "2/3", 0.2585]], "relaxed_in": "r²SCAN", "before_relaxation": {"source": "a guess, made by putting other elements into another crystal's structure, and relaxing or resizing it with learned potentials", "space_group": "P-3m1", "cell": {"a": 4.145, "c": 5.62}, "sites": [["Pd", "1a", 0, 0, 0], ["Pt", "1b", 0, 0, 0.5], ["Sb", "2d", "1/3", "2/3", 0.2574]]}}, "values": {"formation_energy_eV_per_atom": -0.447, "energy_above_hull_meV_per_atom": 39, "cohesive_energy_eV_per_atom": 4.16, "band_gap_eV": 0.0, "states_at_fermi_level_per_eV_per_atom": 0.47, "unenhanced_sommerfeld_coefficient_mJ_per_K2_per_mol_of_atoms": 1.1, "density_g_per_cm3": 10.88, "volume_Å3_per_atom": 20.79, "magnetic_order": "none", "formation_energy_with_spin_orbit_eV_per_atom": -0.428, "band_gap_with_spin_orbit_eV": 0.0, "states_at_fermi_level_with_spin_orbit_per_eV_per_atom": 0.47, "dimensions_of_bonding": 3, "is_polar": false, "nearest_neighbours_Å": {"Pt–Sb": 2.74, "Pd–Sb": 2.79}, "neighbours": {"Pd": "6 Sb at 2.79 Å and 2 Pt at 2.82 Å", "Pt": "6 Sb at 2.74 Å and 2 Pd at 2.82 Å", "Sb": "3 Pt at 2.74 Å and 3 Pd at 2.79 Å"}, "shortest_distances_of_other_pairs_Å": {"Sb–Sb": 3.62}, "lowest_mixture_of_other_formulas": [{"formula": "PtSb2", "space_group": "Pa-3", "share_of_atoms": 0.539, "formation_energy_eV_per_atom": -0.53, "structure_is_from": "the Materials Project"}, {"formula": "Pd8Sb3", "space_group": "R-3c", "share_of_atoms": 0.344, "formation_energy_eV_per_atom": -0.45, "structure_is_from": "the Materials Project"}, {"formula": "Pt3Sb2", "space_group": "R32", "share_of_atoms": 0.117, "formation_energy_eV_per_atom": -0.387, "structure_is_from": "our own calculations"}], "energy_above_that_mixture_meV_per_atom": 39}, "notes_on_the_results": {"notes": ["The relaxed crystal is itself among the listed phases, one built by analogy with a form of PdPtBi₂.", "No lower state came from starting with parallel or opposed spins."]}, "run_times": {"relaxation_and_ground_state": ["The learned potential PET-MAD, first guess at the structure, which DFT may not use (4 atoms): 11 s on 4 vCPUs (Intel Xeon).", "Our DFT code, r²SCAN single point, 8 runs: from 6 s (4 atoms, 525 k-points, light settings) to 15 s (8 atoms, 243 k-points, spin-polarised, light settings) on 4 vCPUs (AMD EPYC), summing to 69 s.", "Our DFT code, r²SCAN single point, 2 runs (8 atoms, 288 k-points, spin-polarised, light settings): 10 to 12 s each on 16 vCPUs (AMD EPYC).", "Our DFT code, r²SCAN relaxation (4 atoms, 486 k-points, 4 steps): 11 s on 4 vCPUs (AMD EPYC).", "Our DFT code, r²SCAN relaxation (4 atoms, 3,072 k-points, 4 steps): 9 s on 16 vCPUs (AMD EPYC).", "Our DFT code, r²SCAN single point with band energies (4 atoms, 700 k-points, bands at 304 k-points): 14 s on 4 vCPUs (AMD EPYC).", "Our DFT code, r²SCAN single point with density of states (4 atoms, 1,920 k-points): 18 s on 4 vCPUs (AMD EPYC).", "Our DFT code, r²SCAN+SOC single point with density of states (4 atoms, 1,920 k-points): 19 s on 16 vCPUs (AMD EPYC).", "Together these used 22 vCPU-minutes."]}}